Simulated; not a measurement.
{"formula": "CuInSe2", "space_group": "I-42d", "property": "each d shell's own U and V, and the gap and moments with them", "method": {"name": "linear response for U and V in r²SCAN, starting from the crystal as relaxed in r²SCAN", "program": "dft", "settings": {"element": "Cu"}, "run_in": "r²SCAN+U+V", "as_run": ["Linear response in the DFT code, in r²SCAN, gives this crystal no U. Cu has a full d shell, with every orbital at least 97% filled, and a full shell barely responds to a shift of its levels, so that a U from it would mean nothing."], "in_general": "U, the repulsion within a d shell, and V, that with the ligands' p shells, come from their occupations' response to shifted levels, self-consistently in r²SCAN, on the ground state's structure and magnetic order. A U belongs to its functional and orbitals, here the 2+ ions'. Gaps missed measured ones by 0.4 eV on average in chlorides, bromides and chalcogenides, and 1 in oxides. MnF₂'s is over 3 eV too narrow. The DFT code calculates the states, their responses and each U and V. Our own scripts take means, gaps and orbitals' shares from its outputs, and the middle of any V that it gives only as a range."}, "structure": {"cell": {"a": 5.803, "c": 11.672}, "sites": [["Cu", "4a", 0, 0, 0], ["In", "4b", 0, 0, 0.5], ["Se", "8d", 0.2203, 0.25, 0.125]], "relaxed_in": "r²SCAN", "starting_structure": "a measured one from the Crystallography Open Database"}, "values": {"mean_U_by_linear_response_in_r²SCAN_in_eV": null, "mean_V_to_the_ligands_by_linear_response_in_r²SCAN_in_eV": null, "band_gap_by_r²SCAN+U+V_in_eV": null, "band_gap_by_r²SCAN+U_with_its_own_U_and_no_V_in_eV": null, "largest_moment_of_an_atom_by_r²SCAN+U+V_in_μB": null}, "notes_on_the_results": {"notes": ["Linear response in the DFT code, in r²SCAN, gives this crystal no U. Cu has a full d shell, with every orbital at least 97% filled, and a full shell barely responds to a shift of its levels, so that a U from it would mean nothing."]}, "run_times": {"this_calculation": ["r²SCAN+U+V ground state (8 atoms, 3×3×3 k-mesh): 3 s on 16 vCPUs (Intel Xeon)."]}}